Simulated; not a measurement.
{"title": "Selective deposition: binding and first reactions of AcOH [acetic acid] on bare Mo(110)", "notation": "A star marks what is bound to the surface. OAc is acetato.", "series": [{"series": "Selective deposition: AcOH [acetic acid] on each surface", "what_changes": "the surface"}, {"series": "Selective deposition: each inhibitor on bare Mo(110)", "what_changes": "the inhibitor"}], "method": {"slab": "The slab was cut from the bulk crystal, with 4 atomic layers. The lowest 2 are held at the bulk's places. For this record DFT relaxed all but the 32 held atoms of the slab's 64 (Mo₆₄), in a periodic cell of 10.89 by 10.89 Å at 109° (1.12 nm²) that is 25 Å high.", "dft": "Plane-wave PAW DFT, with a cutoff of 540 eV (around which the plane waves fade out), a 3×3 mesh of k-points centred on Γ, Gaussian smearing of 0.2 eV and a dipole correction. Each gas is one molecule in a box, at the same cutoff. Structures were converged on r²SCAN+rVV10's own forces, to 0.03 eV/Å unless a doubt says otherwise, by our optimiser, in which a learned potential only chooses the next point. Each energy is then a single point with a search for lower electronic states, magnetic ones included. The values in optB88-vdW, rev-vdW-DF2 and RPBE are such single points on r²SCAN+rVV10's structures, and not those methods' own minima or saddles. RPBE has no dispersion term, so can put a state that dispersion binds, as it does a large adsorbed molecule, far too high.", "search_for_poses": "Poses of the whole molecule were proposed by the learned potential PET-MAD-S 1.6.0 and another learned potential, from 240 starts and by brief heating. DFT relaxed 6 of the lowest. The bound state is the lowest that stayed whole, of those and of the reactions' own starts, and a lower one may exist.", "search_for_reactions": "The sorts of reaction were chosen by rule, from the molecule's groups and the face's sites. Each was searched with the potential PET-MAD (PET-MAD-S 1.6, learned from r²SCAN without spin), with D3(BJ) added, from many docked starts at a few sites of each kind and from the lowest poses, by climbing from half-made bonds and by driving them. DFT followed the likeliest paths of the likeliest sorts, going by their tops and by how firmly their products are held. A product is its own path's, and a lower one may lie at another site. A saddle has a negative curvature in DFT, and was followed down on both sides. No barrier was searched for between the gas, the bound state and a path's own start. A lower path, or another reaction altogether, may exist.", "warnings": "The optimiser's points go through the program's interface for dynamics, which can warn of a trajectory's energy whenever the search jumps to an unrelated structure. A real change of electronic state at a given structure shows against its single point, and is then listed as a doubt.", "states": "All of these are r²SCAN+rVV10's, unless a key names another method. An atom's number is its place in the cell, and a bonded neighbour is any atom within about 1.3 times the sum of the covalent radii, which at a saddle can be a mere contact. Energies count from the surface before the step, with any arriving gas far away. An imaginary wavenumber is from DFT's curvature along a direction that the optimiser's model gave, so its size is a lower limit. Where a molecule has no bound empty level, its LUMO is a state of its box. A d band's centre is taken from 10 eV below the Fermi level to 5 eV above. The dipole is the whole cell's, and is positive where its positive end is on top. Lists of vibrations hold the other atoms still, and so can give a smaller imaginary one. Positions are those of the molecule and the atoms that hold it, with the vacuum along +z."}, "known_errors": ["This method's transition states missed our check against measurements: r²SCAN+rVV10 put 18 of 19, mostly of small molecules on silicon and metals, lower against the gas than experiments do, and was off by 0.38 eV on average (76% of their mean size, or 3.7 decades in a rate at 250 °C), and rev-vdW-DF2 by 0.30 eV (59%). A second check judged r²SCAN+rVV10's mean errors by pass marks that we fixed beforehand. Its measurements are mostly of small molecules, and its desorptions mostly of weakly bound ones, near 200 K. The 55 free-energy barriers to desorption from metals were 22% off, mostly too high, which passes, but is no better than guessing one value for all (rev-vdW-DF2 was 30% off, mostly too low, and misses). Without Au and Ag r²SCAN+rVV10's error is 32%, which would miss. The 31 on bare oxides and graphite were 18% off, which passes (rev-vdW-DF2 was 29% off, and misses). The 20 prefactors of desorption were 1.5 decades off, mostly too high, which only just passes, but is no better than guessing one value for all. The 16 free-energy barriers to a first reaction on metals were 26% off, mostly too low, which misses (rev-vdW-DF2 was 26% off, mostly too low, and misses). The 14 free-energy barriers to a layer's decomposition on metals were 51% off, mostly too high, which misses, and is no better than guessing one value for all (rev-vdW-DF2 was 50% off, and misses). The worst was four times too high, in a perfect layer that left its fragments no free site, and 3 more layers gave no value. The 10 chances that a precursor reacts at a collision were 4.2 decades off, too high in 8, which misses, and is no better than guessing one value for all (rev-vdW-DF2 was 4.0 decades off, too high in 8, and misses). About half of those references are our estimates from the dose that saturates a face, whereas the calculation is for its best site. The 12 chances that H₂ or CH₄ reacts at a collision with a metal were 1.6 decades off, too high in 12, which passes (rev-vdW-DF2 was 1.0 decades off, too high in 10, and passes). The 43 full layers' densities were 27% off, which misses. On metals the outcome was right for 42 of 43 molecules that react on heating, and 18 of 27 that leave whole, which misses. Another 5 of its slowest cases hadn't ended. No rate was checked for a precursor of Mo, Ru or Hf, on a native oxide, or for any precursor on a layer.", "In r²SCAN+rVV10, 39 bound states moved by 0.02 eV on average (1% of the binding), and by 0.2 eV at most. The tops of 34 fastest reactions moved by 0.11 eV (11% of the barrier): four were lower by 0.1 to 0.5 eV, and three were higher, the worst by 0.8 and 1.2 eV. Once a slower reaction's top fell by 0.5 eV, which made it the fastest. Both searches share their potentials and their rules for sites, so they can miss the same path.", "Outside the rates, energies are electronic ones, extrapolated to no smearing, with no zero-point, thermal or entropy terms and no spin–orbit coupling. They hold for this slab and coverage, and the slab's size wasn't varied for this case.", "The face is one ideal slab, without steps, defects or impurities other than any that its description names, and it carries one such molecule in each cell.", "These are calculated steps on ideal slabs, and no forecast of whether or where a film grows, even where the methods agree. A rule that we built on such steps called 22 of 50 published cases of selective deposition rightly (44%), where always saying “no selectivity” gets 25."], "doubts": ["Some of these results are doubtful; see the notes after them."], "binding": {"value": {"quantity": "adsorption energy, which is negative where it binds. With its sign turned it's the barrier to desorption, if none lies in the way of adsorption", "eV": {"r²SCAN+rVV10": -1.94, "optB88-vdW": -1.72, "rev-vdW-DF2": -1.69, "RPBE": -0.49}, "agreement": "The slab's 3 methods with dispersion agree on the sign, and span 0.25 eV, or 13% of r²SCAN+rVV10's value. RPBE, without dispersion, has the same sign as r²SCAN+rVV10."}, "relaxed_poses_above_the_lowest_in_r²SCAN+rVV10_eV": "0.00, 0.08, 0.19, 0.65, 0.66, 0.73. These are the relaxations' own energies, before any search for a lower magnetic state.", "held_by": "1 bond between its C and the face's Mo and 4 bonds between its O and the face's Mo", "shortest_distances_Å": {"its C to the face's Mo": 2.16, "its O to the face's Mo": 2.13}, "its_most_stretched_bond": "C–O, by 20%", "states": {"the surface alone": {"bonded_neighbours_Å": {"Mo49": "10 Mo at 2.65 to 3.15", "Mo54": "10 Mo at 2.65 to 3.14"}, "bader_charges_e": {"Mo49": -0.07, "Mo54": -0.07}, "work_function_eV": 4.74, "d_band_centres_from_the_fermi_level_eV": {"Mo49": -0.34, "Mo54": -0.34}, "dipole_e_Å": 0.08}, "the free molecule": {"bonded_neighbours_Å": {"C66": "O67 1.20, O68 1.36, C65 1.50", "O67": "C66 1.20"}, "bader_charges_e": {"C66": 1.64, "O67": -1.23}, "homo_lumo_gap_eV": {"r²SCAN+rVV10": 6.05}}, "the bound molecule": {"bonded_neighbours_Å": {"Mo49": "C66 2.16, O67 2.32, 10 Mo at 2.68 to 3.23", "Mo54": "O67 2.13, 10 Mo at 2.66 to 3.23", "C66": "O68 1.43, O67 1.45, C65 1.50, Mo49 2.16", "O67": "C66 1.45, Mo54 2.13, Mo50 2.18, Mo49 2.32"}, "bader_charges_e": {"Mo49": 0.3, "Mo54": 0.2, "C66": 0.63, "O67": -1.16, "sum over the atoms from the gas": -1.01}, "work_function_eV": 4.09, "dipole_e_Å": 0.47}}, "vibrations": {"method": "r²SCAN+rVV10, harmonic, with imaginary wavenumbers written as negative", "moving_atoms": "C2H4O2", "zero_point_energy_less_the_reactants_eV": -0.02, "wavenumbers_per_cm": [3585, 3129, 3088, 2973, 1469, 1457, 1387, 1256, 1133, 1072, 1032, 854, 716, 598, 531, 481, 445, 326, 262, 249, 217, 162, 130, 117]}, "positions_Å": "Mo49 3.60 5.10 12.66; Mo50 2.66 7.74 12.64; Mo53 6.45 5.07 12.69; Mo54 5.49 7.71 12.61; C65 3.59 5.53 15.96; C66 4.29 5.60 14.64; O67 4.12 6.91 14.03; O68 5.70 5.38 14.79; H69 2.53 5.78 15.83; H70 4.03 6.23 16.68; H71 3.66 4.51 16.36; H72 6.12 6.08 15.33"}, "reactions": [{"sort": "scission of its O–H bond", "equation": "AcOH → C₂H₃O* + O* + H*, in which further bonds part too", "reacting_bonds": {"where_the_path's_search_began": "with the molecule's H brought to a Mo atom bonded to ten Mo, and its O to a Mo atom bonded to ten Mo", "bonds_to_break": ["O68–H72"], "pairs_that_the_search_drew_together": ["H72–Mo53", "O67–Mo54"]}, "outcome": "One saddle was found on the path.", "doubts": ["Some of these results are doubtful; see the notes after them."], "values": [{"quantity": "barrier, from the bound molecule to the highest saddle", "eV": {"r²SCAN+rVV10": 0.53, "optB88-vdW": 0.53, "rev-vdW-DF2": 0.48, "RPBE": 0.52}, "agreement": "The slab's 3 methods with dispersion span 0.05 eV, or 9% of r²SCAN+rVV10's value."}, {"quantity": "energy of the highest saddle, from the reactants apart", "eV": {"r²SCAN+rVV10": -1.41, "optB88-vdW": -1.19, "rev-vdW-DF2": -1.21, "RPBE": 0.02}, "agreement": "The slab's 3 methods with dispersion agree on the sign, and span 0.22 eV, or 16% of r²SCAN+rVV10's value."}, {"quantity": "reaction energy with all the products on the surface, from the reactants apart", "eV": {"r²SCAN+rVV10": -4.46, "optB88-vdW": -4.04, "rev-vdW-DF2": -4.04, "RPBE": -2.66}, "agreement": "The slab's 3 methods with dispersion agree on the sign, and span 0.42 eV, or 9% of r²SCAN+rVV10's value. RPBE, without dispersion, has the same sign as r²SCAN+rVV10."}], "states": [{"state": "the path's start", "is": "a minimum", "energy_eV": -1.94, "lengths_Å": {"O68–H72": 0.97, "H72–Mo53": 2.84, "O67–Mo54": 2.13}, "bonded_neighbours_Å": {"Mo53": "O68 2.25, 10 Mo at 2.63 to 3.23", "Mo54": "O67 2.13, 10 Mo at 2.66 to 3.23", "O67": "C66 1.45, Mo54 2.13, Mo50 2.18, Mo49 2.33", "O68": "H72 0.97, C66 1.43, Mo53 2.25", "H72": "O68 0.97"}, "bader_charges_e": {"Mo53": 0.21, "Mo54": 0.2, "O67": -1.16, "O68": -1.17, "H72": 0.58, "sum over the atoms from the gas": -1.01}, "work_function_eV": 4.09, "dipole_e_Å": 0.47, "other_bonds_since_the_reactants": "Mo49–C66, Mo49–O67, Mo50–O67 and Mo53–O68 formed"}, {"state": "the saddle", "is": "a saddle", "energy_eV": -1.41, "lengths_Å": {"O68–H72": 1.26, "H72–Mo53": 2.12, "O67–Mo54": 2.13}, "imaginary_wavenumber_per_cm": 1409, "bonded_neighbours_Å": {"Mo53": "H72 2.12, O68 2.17, 10 Mo at 2.61 to 3.23", "Mo54": "O67 2.13, H72 2.15, 10 Mo at 2.63 to 3.21", "O67": "C66 1.46, Mo54 2.13, Mo50 2.18, Mo49 2.26", "O68": "H72 1.26, C66 1.39, Mo53 2.17", "H72": "O68 1.26, Mo53 2.12, Mo54 2.15"}, "bader_charges_e": {"Mo53": 0.31, "Mo54": 0.25, "O67": -1.13, "O68": -1.11, "H72": 0.13, "sum over the atoms from the gas": -1.29}, "work_function_eV": 4.48, "dipole_e_Å": 0.23, "other_bonds_since_the_reactants": "Mo49–C66, Mo49–O67 and Mo50–O67 formed"}, {"state": "the path's end", "is": "a minimum", "energy_eV": -4.46, "lengths_Å": {"O68–H72": 3.46, "H72–Mo53": 2.02, "O67–Mo54": 2.05}, "bonded_neighbours_Å": {"Mo53": "H72 2.02, O68 2.24, C66 2.36, 10 Mo at 2.67 to 3.21", "Mo54": "H72 1.94, O67 2.05, 10 Mo at 2.69 to 3.14", "O67": "Mo50 1.98, Mo54 2.05, Mo49 2.07", "O68": "C66 1.40, Mo56 2.12, Mo53 2.24, Mo52 2.31", "H72": "Mo54 1.94, Mo58 2.01, Mo53 2.02"}, "bader_charges_e": {"Mo53": 0.42, "Mo54": 0.48, "O67": -1.11, "O68": -1.17, "H72": -0.47, "sum over the atoms from the gas": -2.68}, "work_function_eV": 4.42, "dipole_e_Å": 0.26, "other_bonds_since_the_reactants": "Mo49–C66, Mo49–O67, Mo50–O67, Mo52–C66, Mo52–O68, Mo53–C66, Mo53–O68, Mo54–H72 and 2 more formed, and C66–O67 parted"}], "vibrations_at_its_top": {"method": "r²SCAN+rVV10, harmonic, with imaginary wavenumbers written as negative", "moving_atoms": "C2H4MoO2", "zero_point_energy_less_the_reactants_eV": -0.21, "wavenumbers_per_cm": [3124, 3094, 3002, 1462, 1456, 1380, 1155, 1124, 1061, 1024, 955, 880, 673, 609, 502, 469, 353, 298, 260, 220, 211, 163, 153, 145, 130, 101, -1413]}, "positions_Å": {"the saddle": "Mo49 3.65 5.13 12.66; Mo50 2.66 7.74 12.64; Mo53 6.44 5.04 12.69; Mo54 5.49 7.76 12.61; C65 3.87 5.36 15.90; C66 4.56 5.62 14.60; O67 4.13 6.89 14.00; O68 5.94 5.63 14.72; H69 2.79 5.43 15.78; H70 4.21 6.09 16.65; H71 4.12 4.36 16.24; H72 6.48 6.60 14.13", "the path's end": "Mo49 3.67 5.15 12.72; Mo50 2.65 7.76 12.61; Mo52 4.49 2.59 12.65; Mo53 6.47 5.11 12.67; Mo54 5.44 7.69 12.68; Mo56 7.32 2.51 12.62; Mo58 8.15 7.67 12.60; C65 4.59 4.46 15.63; C66 4.93 4.18 14.20; O67 3.94 6.88 13.82; O68 6.09 3.41 14.09; H69 3.65 5.00 15.71; H70 5.38 5.07 16.08; H71 4.51 3.52 16.19; H72 6.77 6.79 13.76"}, "notes_on_the_results": {"doubts": ["By the path's end, Mo49–C66, Mo49–O67, Mo50–O67, Mo52–C66 and Mo53–C66 formed, and C66–O67 parted too. The energies include that."]}}, {"sort": "scission of one of its C–H bonds", "equation": "AcOH → C₂H₃O₂* + H*, by C–H scission", "reacting_bonds": {"where_the_path's_search_began": "at a C bonded to one C and three H, over one Mo atom", "bonds_to_break": ["C65–H69"], "pairs_that_the_search_drew_together": ["H69–Mo49", "C65–Mo49"]}, "outcome": "One saddle was found on the path. The product has a lower form, which a learned potential found and DFT relaxed, and the way to it wasn't calculated. The reaction energy is that form's.", "values": [{"quantity": "barrier, from the bound molecule to the highest saddle", "eV": {"r²SCAN+rVV10": 0.71, "optB88-vdW": 0.79, "rev-vdW-DF2": 0.68, "RPBE": 0.81}, "agreement": "The slab's 3 methods with dispersion span 0.11 eV, or 15% of r²SCAN+rVV10's value."}, {"quantity": "energy of the highest saddle, from the reactants apart", "eV": {"r²SCAN+rVV10": -1.24, "optB88-vdW": -0.94, "rev-vdW-DF2": -1.01, "RPBE": 0.32}, "agreement": "The slab's 3 methods with dispersion agree on the sign, and span 0.30 eV, or 24% of r²SCAN+rVV10's value. RPBE, without dispersion, has the opposite sign to r²SCAN+rVV10."}, {"quantity": "reaction energy with all the products on the surface, from the reactants apart", "eV": {"r²SCAN+rVV10": -2.2, "optB88-vdW": -1.83, "rev-vdW-DF2": -1.89, "RPBE": -0.67}, "agreement": "The slab's 3 methods with dispersion agree on the sign, and span 0.37 eV, or 17% of r²SCAN+rVV10's value. RPBE, without dispersion, has the same sign as r²SCAN+rVV10."}], "states": [{"state": "the saddle", "is": "a saddle", "energy_eV": -1.24, "lengths_Å": {"C65–H69": 1.53, "H69–Mo49": 1.83, "C65–Mo49": 2.37}, "imaginary_wavenumber_per_cm": 1035, "bonded_neighbours_Å": {"Mo49": "H69 1.83, C66 2.20, C65 2.37, 10 Mo at 2.64 to 3.35", "C65": "H71 1.08, H70 1.09, C66 1.44, Mo49 2.37", "H69": "Mo49 1.83"}, "bader_charges_e": {"Mo49": 0.27, "C65": -0.12, "H69": -0.2, "sum over the atoms from the gas": -1.11}, "work_function_eV": 4.16, "dipole_e_Å": 0.42, "other_bonds_since_the_reactants": "Mo49–C66, Mo50–O67, Mo53–O68 and Mo54–O67 formed"}, {"state": "the settled product", "bonded_neighbours_Å": {"Mo49": "H69 2.02, C65 2.36, C66 2.65, 10 Mo at 2.68 to 3.19", "C65": "H71 1.09, H70 1.13, C66 1.42, Mo49 2.36, Mo50 2.47", "H69": "Mo52 1.93, Mo64 2.00, Mo49 2.02"}, "bader_charges_e": {"Mo49": 0.29, "C65": -0.29, "H69": -0.49}, "work_function_eV": 4.29, "dipole_e_Å": 0.34}]}], "rates": {"about": "Rates are by transition-state theory, from each named method's energies on r²SCAN+rVV10's structures, with a value for each temperature. The spread is the range of the methods' logarithms. rev-vdW-DF2 and optB88-vdW are close kin, so their agreement shows little. Gases are ideal, with their translation, rigid rotation, symmetry number and spin. Calculated vibrations are r²SCAN+rVV10's harmonic ones, of the whole molecule and of the surface's light atoms that it engages. A small imaginary one counts as real, and any under 50 cm⁻¹ is raised to that. Estimated vibrations come from a rule of ours, which turns a gas's rigid motions into soft vibrations and is fitted to calculated ones, so their prefactors are only typical ones. On 919 calculated states, most of them outside that fit, it misses the free energy's thermal part by 12% on average (about 13-fold in a rate at 280 °C), and by far more with bulky ligands, so it's shifted to match a like calculated state where there is one. Every site is taken to cover 0.2 nm², to match the calculated one, to ignore its neighbours and to trap each molecule that strikes it while it's empty. Desorption follows from that by detailed balance. “At once” marks a constant over kT/h, about 10¹³ s⁻¹, where this theory fails and no spread is given. A reaction's rate is how fast an unreacted site is converted for good, if that were its only reaction. A product can fall back until its by-product leaves, or until a further step uses it up, which is assumed to take a second. Only the time that a site spends unreacted is counted, so a rate can exceed that step's. An H atom that splits off an arriving molecule on a metal is assumed not to return. The rate includes the wait for a molecule, so it can't exceed the collisions, and methods that all reach that limit may still differ on the barrier. Tunnelling, other conformers and a weakly bound molecule's free gliding are left out, so the spread isn't the whole error. These are single steps on an ideal face, and not rates of growth.", "celsius": [150, 250, 350, 450], "gas_pressure_Pa": 10, "log10_collisions_with_a_site_per_second": [4.5, 4.5, 4.4, 4.4], "the_whole_molecule": {"vibrations": "calculated", "entropy_of_adsorption_J_per_mol_K_at_250_C_and_1_bar": -200, "desorption": {"log10_prefactor_per_second_at_250_C": 18.7, "arrhenius_activation_energy_eV_at_250_C": {"r²SCAN+rVV10": 1.91, "rev-vdW-DF2": 1.65, "optB88-vdW": 1.68}, "log10_rate_constant_per_second": {"r²SCAN+rVV10": [-4.0, 0.3, 3.3, 5.4], "rev-vdW-DF2": [-1.0, 2.8, 5.3, 7.1], "optB88-vdW": [-1.4, 2.5, 5.1, 6.9], "spread": [3.0, 2.5, 2.0, 1.7]}}, "log10_share_of_sites_taken_if_it_did_not_react": {"r²SCAN+rVV10": [0.0, 0.0, 0.0, -1.0], "rev-vdW-DF2": [0.0, 0.0, -0.9, -2.7], "optB88-vdW": [0.0, 0.0, -0.7, -2.5], "spread": [0.0, 0.0, 0.9, 1.7]}}, "reactions": [{"equation": "AcOH → C₂H₃O* + O* + H*, in which further bonds part too", "vibrations": "calculated", "over_its_transition_state_from_the_bound_molecule": {"log10_prefactor_per_second_at_250_C": 13.1, "arrhenius_activation_energy_eV_at_250_C": {"r²SCAN+rVV10": 0.37, "rev-vdW-DF2": 0.32, "optB88-vdW": 0.37}, "log10_rate_constant_per_second": {"r²SCAN+rVV10": [8.7, 9.6, 10.1, 10.6], "rev-vdW-DF2": [9.4, 10.1, 10.6, 10.9], "optB88-vdW": [8.7, 9.6, 10.1, 10.6], "spread": [0.7, 0.5, 0.5, 0.3]}}, "log10_reverse_rate_constant_per_second": {"r²SCAN+rVV10": [-23.7, -16.7, -12.0, -8.6], "rev-vdW-DF2": [-21.1, -14.6, -10.2, -7.1], "optB88-vdW": [-21.3, -14.8, -10.4, -7.2], "spread": [2.6, 2.1, 1.8, 1.5]}, "log10_chance_that_a_colliding_molecule_reacts_before_it_leaves": {"r²SCAN+rVV10": [0.0, 0.0, 0.0, 0.0], "rev-vdW-DF2": [0.0, 0.0, 0.0, 0.0], "optB88-vdW": [0.0, 0.0, 0.0, 0.0], "spread": [0.0, 0.0, 0.0, 0.0]}, "log10_rate_per_site_per_second_if_it_were_the_only_reaction": {"r²SCAN+rVV10": [4.5, 4.5, 4.4, 4.4], "rev-vdW-DF2": [4.5, 4.5, 4.4, 4.4], "optB88-vdW": [4.5, 4.5, 4.4, 4.4], "spread": [0.0, 0.0, 0.0, 0.0]}}, {"equation": "AcOH → C₂H₃O₂* + H*, by C–H scission", "note": "By r²SCAN+rVV10 at 350 °C its H could return within a second, so its rate holds only if that H is carried off.", "vibrations": "calculated and estimated", "over_its_transition_state_from_the_bound_molecule": {"log10_prefactor_per_second_at_250_C": 12.8, "log10_rate_constant_per_second": {"r²SCAN+rVV10": [6.0, 7.3, 8.2, 8.8], "rev-vdW-DF2": [6.3, 7.5, 8.4, 9.0], "optB88-vdW": [5.0, 6.5, 7.5, 8.3], "spread": [1.3, 1.0, 0.9, 0.7]}}, "log10_rate_per_site_per_second_if_it_were_the_only_reaction": {"r²SCAN+rVV10": [4.5, 4.5, 4.4, 4.4], "rev-vdW-DF2": [4.5, 4.5, 4.4, 4.4], "optB88-vdW": [4.4, 4.5, 4.4, 4.4], "spread": [0.1, 0.0, 0.0, 0.0]}}]}, "notes_on_the_results": {"doubts": ["The bound molecule has a bond far longer than in the gas (C–O, by 20%), so it's only loosely called whole."]}, "run_times": ["placing of the adsorbate's starts, by geometry alone: 3 s on 4 vCPUs (AMD EPYC).", "relaxations with a learned potential, and not DFT, 2 runs (72 atoms): 2 to 24 s each on one shared H100.", "anneals by molecular dynamics, and relaxations with a learned potential, and not DFT, 3 runs (72 atoms): 34 to 59 s each on one shared H100.", "search for poses with the learned potential PET-MAD-S 1.6.0 and D3 (72 atoms): 1,053 s on 16 vCPUs (AMD EPYC).", "r²SCAN+rVV10 relaxation, with the learned potential PET-MAD choosing the steps, 9 runs (64 to 72 atoms): 103 to 422 s each on 16 vCPUs (AMD EPYC).", "r²SCAN+rVV10 single point, with a search for lower electronic states, 10 runs (64 to 72 atoms): 517 to 764 s each on 16 vCPUs (AMD EPYC).", "r²SCAN+rVV10 relaxation of a molecule in the DFT code, with the learned potential PET-MAD choosing the steps (8 atoms): 23 s on 8 vCPUs (AMD EPYC).", "r²SCAN+rVV10 single point of a molecule in the DFT code, with a search for lower electronic states (8 atoms): 25 s on 8 vCPUs (AMD EPYC).", "search for the step's paths with the learned potential PET-MAD and D3(BJ), 2 runs (72 atoms): 822 to 1,358 s each on 16 vCPUs (AMD EPYC).", "r²SCAN+rVV10 search for saddles and their ends in the DFT code, with the learned potential PET-MAD choosing the steps, 2 runs (72 atoms): 2,453 to 3,289 s each on 16 vCPUs (AMD EPYC).", "rev-vdW-DF2 single point of a molecule in the DFT code, with a search for lower electronic states (8 atoms): 15 s on 8 vCPUs (AMD EPYC).", "optB88-vdW single point of a molecule in the DFT code, with a search for lower electronic states (8 atoms): 12 s on 8 vCPUs (AMD EPYC).", "RPBE single point of a molecule in the DFT code, with a search for lower electronic states (8 atoms): 7 s on 8 vCPUs (AMD EPYC).", "rev-vdW-DF2 single point, with a search for lower electronic states, 3 runs (64 to 72 atoms): 249 to 323 s each on 16 vCPUs (AMD EPYC).", "optB88-vdW single point, with a search for lower electronic states, 3 runs (64 to 72 atoms): 266 to 317 s each on 16 vCPUs (AMD EPYC).", "RPBE single point, with a search for lower electronic states, 3 runs (64 to 72 atoms): 247 to 319 s each on 16 vCPUs (AMD EPYC).", "rev-vdW-DF2 single points on 3 structures in the DFT code, with a search for lower electronic states, 2 runs (72 atoms): 794 to 979 s each on 16 vCPUs (AMD EPYC).", "optB88-vdW single points on 3 structures in the DFT code, with a search for lower electronic states, 2 runs (72 atoms): 790 to 987 s each on 16 vCPUs (AMD EPYC).", "RPBE single points on 3 structures in the DFT code, with a search for lower electronic states, 2 runs (72 atoms): 772 to 852 s each on 16 vCPUs (AMD EPYC).", "r²SCAN+rVV10 force constants by finite differences in the DFT code, 5 runs (64 to 72 atoms): 274 to 2,497 s each on 16 vCPUs (AMD EPYC).", "r²SCAN+rVV10 force constants by finite differences in the DFT code (8 atoms): 162 s on 8 vCPUs (AMD EPYC)."]}